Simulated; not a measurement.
{"title": "HCl splitting its H–Cl bond, from starts over Hf and O, on hydroxylated monoclinic HfO₂(-111), with 2.3 terminal OH and 2.3 bridging OH per nm²", "sort": "an etchant's dissociation", "process": "chemical etching, by neutral molecules or atoms in a vacuum, with no ions, light or solvent", "equation": "the surface + HCl(g) → Cl (on 1 Hf) + H (on 1 O), with the surface's H120–O123 formed, and O117–H120 parted", "notation": "A star marks an atom that is bound to the rest of the solid, a dot a dangling bond, and (g) one molecule or atom in the gas.", "surface": "hydroxylated monoclinic HfO₂(-111), with 2.3 terminal OH and 2.3 bridging OH per nm².", "molecules": ["HCl, hydrogen chloride"], "series": [{"series": "A molecule parts over two of the surface's atoms (the proton's relay: none; the surface: hydroxylated monoclinic HfO₂(-111), with 2.3 terminal OH and 2.3 bridging OH per nm²; the atoms to which its halves are drawn: Hf and O)", "what_changes": "the etchant", "here": "HCl"}, {"series": "A molecule parts over two of the surface's atoms (the etchant: HCl; the proton's relay: none; the atoms to which its halves are drawn: a cation and O)", "what_changes": "the surface and its site", "here": "hydroxylated monoclinic HfO₂(-111), with 2.3 terminal OH and 2.3 bridging OH per nm²; Hf and O"}], "method": {"slab": "The slab was cut from the bulk crystal, with 3 trilayers, of which the lowest is held. Water was split on it, at places that were sought with the learned potential PET-MAD and ranked in r²SCAN+rVV10. Its back has the same ending, which is held too. For this record DFT relaxed all but the 45 held atoms of the slab's 126 (Hf₃₆H₁₂O₇₈), in a periodic cell of 11.87 by 12.09 Å at 114° (1.31 nm²) that is 27.5 Å high.", "dft": "Plane-wave PAW DFT, with a cutoff of 540 eV (around which the plane waves fade out), the Γ point alone, Gaussian smearing of 0.01 eV and a dipole correction. Each gas is one molecule in a box, at the same cutoff. Structures were converged on r²SCAN+rVV10's own forces, to 0.03 eV/Å unless a doubt says otherwise, by our optimiser, in which a learned potential only chooses the next point. Each energy is then a single point with a search for lower electronic states, magnetic ones included. The values in HSE06-D3(BJ), rev-vdW-DF2, RPBE and ωB97M-V are such single points on r²SCAN+rVV10's structures, and not those methods' own minima or saddles. RPBE has no dispersion term, so can put a state that dispersion binds, as it does a large adsorbed molecule, far too high.", "search": "Paths were searched with the potential PET-MAD (PET-MAD-S 1.6, learned from r²SCAN without spin), with D3(BJ) added. From 8 choices of reacting atoms it relaxed 186 poses with the bonds half made, tried to climb from 18 of them to saddles, and drove the bonds from 16 other starts, and found 19 paths, repeats included. The choices were of these sorts: over two bonded atoms; over two atoms that aren't bonded. One of the lowest paths was then tried in DFT. A lower path, or another reaction altogether, may exist. Any barrier between the gas and the path's start wasn't searched for in DFT. Beside those counts, a second search from 29 new starts, with another learned potential, offered DFT two further paths.", "zero_point_terms": "They are harmonic, from the vibrations of 13 atoms at and around the reacting bonds, with all the others held."}, "known_errors": ["This sort of step hasn't been checked against measurements. Where 17 saddles from the same search were set against experiments, mostly for small molecules on silicon and metals, r²SCAN+rVV10's energy from the gas was off by 0.38 eV on average (70% of their mean size), and too low in 16.", "In a random 44 steps with a whole barrier, a harder search from another seed moved that by a mean 0.04 eV (3%), and lowered no highest saddle by over 0.05 eV, but in two it found only a barrier 0.3 or 0.5 eV (5 or 48%) higher. Of eight with a partial or stray path, it lowered one by 1.05 eV (75% of those barriers' mean). Of 11 with no barrier, it gave a saddle in one. ", "Energies are electronic ones, extrapolated to no smearing, with no zero-point, thermal or entropy terms and no spin–orbit coupling. They hold for this slab and coverage, and the slab's size wasn't varied for this case."], "doubts": ["A terminal OH can lean over to bridge two Hf at almost no change of energy, so an adsorbate can move it. On the like face of ZrO₂ every OH is bridging.", "Some of these results are doubtful; see the notes after them."], "reacting_bonds": {"mechanism_searched": "The molecule's Cl is drawn towards Hf, but may end elsewhere. Its H is drawn towards O, but may end elsewhere.", "site_and_mechanism": "over two bonded atoms", "bonds_to_break": ["Cl127–H128"], "pairs_that_the_search_drew_together": ["Hf106–Cl127", "O111–H128"]}, "outcome": "No barrier was found along this path. DFT followed it downhill to the reacted state. It starts 0.16 eV below the reactants apart, with the gas's nearest atom 2.8 Å from one of the surface's. The gas can also stay whole, as the adsorbed complex, and the barrier from that is unknown.", "values": [{"quantity": "barrier from the path's start to its end", "definition": "No saddle was found, in r²SCAN+rVV10. The other methods didn't test that.", "eV": {"r²SCAN+rVV10": 0.0}}, {"quantity": "adsorption energy", "definition": "The energy of the adsorbed complex less that of the reactants apart. It's negative where the gas binds, before it reacts. Only places near the reacting sites were searched.", "eV": {"r²SCAN+rVV10": -0.61, "HSE06-D3(BJ)": -0.6, "rev-vdW-DF2": -0.51, "RPBE": 0.01, "ωB97M-V": -0.59}, "agreement": "The slab's 4 methods with dispersion agree on the sign, and span 0.10 eV, or 16% of r²SCAN+rVV10's value.", "zero_point_term_to_add_eV": {"r²SCAN+rVV10": 0.06}}, {"quantity": "reaction energy", "definition": "The energy of the path's end less that of the reactants apart. It's negative where the step releases energy. The product is the minimum in which this path ends, and may not be the lowest.", "eV": {"r²SCAN+rVV10": -1.68, "HSE06-D3(BJ)": -1.7, "rev-vdW-DF2": -1.46, "RPBE": -0.93, "ωB97M-V": -1.65}, "agreement": "The slab's 4 methods with dispersion agree on the sign, and span 0.24 eV, or 14% of r²SCAN+rVV10's value. RPBE, without dispersion, has the same sign as r²SCAN+rVV10.", "zero_point_term_to_add_eV": {"r²SCAN+rVV10": 0.17}}], "states": {"about": "All of these are r²SCAN+rVV10's, unless a key names another method. An atom's number is its place in the cell, and a bonded neighbour is any atom within about 1.3 times the sum of the covalent radii, which at a saddle can be a mere contact. Energies count from the surface before the step, with any arriving gas far away. Stiff vibrations are the harmonic ones above 1300 cm⁻¹, of the atoms around the reacting bonds alone. A slab's gap and edges are those of the whole thin slab at its k-points, surface states and underside included, so they aren't the material's own. Where a molecule has no bound empty level, its LUMO is a state of its box. The dipole is the whole cell's, and is positive where its positive end is on top.", "in_order": [{"state": "the surface before the step", "is": "a minimum", "stiff_vibrations_per_cm": [3170], "bonded_neighbours_Å": {"Hf106": "O84 1.99, O94 2.05, O117 2.12, O86 2.13, O111 2.15, O112 2.23", "O111": "Hf106 2.15, Hf101 2.16, Hf98 2.19"}, "bader_charges_e": {"Hf106": 2.72, "O111": -1.38}, "gap_eV": {"r²SCAN+rVV10": 4.86, "HSE06-D3(BJ)": 5.98}, "band_edges_from_the_vacuum_eV": {"r²SCAN+rVV10": {"highest_filled": -7.01, "lowest_empty": -2.15}, "HSE06-D3(BJ)": {"highest_filled": -7.74, "lowest_empty": -1.76}}, "dipole_e_Å": 0.01}, {"state": "the arriving gas", "is": "a molecule of HCl", "lengths_Å": {"Cl127–H128": 1.28}, "stiff_vibrations_per_cm": [2974], "bonded_neighbours_Å": {"Cl127": "H128 1.28", "H128": "Cl127 1.28"}, "bader_charges_e": {"Cl127": -0.29, "H128": 0.29}, "homo_lumo_gap_eV": {"r²SCAN+rVV10": 7.77, "HSE06-D3(BJ)": 8.29}}, {"state": "the adsorbed complex", "is": "a minimum off the path, the lowest that was found with the gas whole, which may lie at another site", "energy_eV": -0.61, "lengths_Å": {"Cl127–H128": 1.32, "Cl127–Hf100": 3.03, "H128–O116": 1.94}, "stiff_vibrations_per_cm": [2469, 3156], "bonded_neighbours_Å": {"Hf100": "O79 2.00, O103 2.11, O112 2.12, O94 2.13, O109 2.16, O88 2.25, Cl127 3.03", "O116": "H119 1.00, Hf107 2.16, Hf91 2.23", "Cl127": "H128 1.32, Hf100 3.03", "H128": "Cl127 1.32"}, "bader_charges_e": {"Hf100": 2.7, "O116": -1.33, "Cl127": -0.4, "H128": 0.39, "sum over the atoms from the gas": 0.0}, "gap_eV": {"r²SCAN+rVV10": 4.83, "HSE06-D3(BJ)": 5.96}, "dipole_e_Å": -0.02, "other_bonds_since_the_reactants": "Hf100–Cl127 formed"}, {"state": "the path's start", "is": "no minimum, but the point from which DFT's free relaxation began, as the potential's search placed it", "energy_eV": -0.16, "lengths_Å": {"Cl127–H128": 1.28, "Hf106–Cl127": 4.81, "O111–H128": 3.81}}, {"state": "the path's end", "is": "a minimum", "energy_eV": -1.68, "lengths_Å": {"Cl127–H128": 2.63, "Hf106–Cl127": 2.48, "O111–H128": 3.03}, "stiff_vibrations_per_cm": [1380, 3076, 3771], "bonded_neighbours_Å": {"Hf106": "O94 2.08, O84 2.12, O86 2.13, O111 2.20, O112 2.21, O117 2.25, Cl127 2.48", "O111": "Hf101 2.06, Hf98 2.16, Hf106 2.20", "Cl127": "Hf106 2.48", "H128": "O117 0.97"}, "bader_charges_e": {"Hf106": 2.71, "O111": -1.36, "Cl127": -0.72, "H128": 0.6, "sum over the atoms from the gas": -0.11}, "gap_eV": {"r²SCAN+rVV10": 4.47, "HSE06-D3(BJ)": 5.5}, "dipole_e_Å": -0.15, "other_bonds_since_the_reactants": "O117–H128 and H120–O123 formed, and O117–H120 parted"}]}, "structures": {"about": "Positions in Å of the reacting groups and the atoms that hold them, with the vacuum along +z. The minima and saddles are r²SCAN+rVV10's. The slab is periodic in its plane, so two bonded atoms may be printed a cell apart.", "the path's start": "O84 -0.28 2.53 13.58; O86 -3.07 3.52 13.93; O94 -0.01 5.07 14.74; Hf98 -4.28 1.92 14.82; Hf101 -1.78 -0.47 14.82; Hf106 -1.27 3.47 15.04; O111 -2.21 1.57 15.41; O112 -2.34 5.34 15.57; O117 0.41 2.71 16.12; Cl127 -2.44 2.40 19.58; H128 -1.29 2.28 19.04", "the path's end": "O84 -0.24 2.57 13.64; O86 -3.07 3.54 13.97; O94 0.01 5.06 14.88; Hf98 -4.26 1.91 14.80; Hf101 -1.78 -0.48 14.79; Hf106 -1.33 3.51 15.20; O111 -2.19 1.49 15.25; O112 -2.36 5.44 15.50; O117 0.54 2.67 16.14; Cl127 -1.95 3.36 17.61; H128 0.26 2.13 16.89"}, "notes_on_the_results": {"doubts": ["By the path's end, O117–H120 parted too. The search didn't ask for that, and the energies include it."]}, "run_times": ["search for the step's paths with the learned potential PET-MAD and D3(BJ) (128 atoms): 2,048 s on 16 vCPUs (AMD EPYC).", "starts for a second search with the learned potential PET-MAD and D3(BJ) (128 atoms): 249 s on 8 vCPUs (Intel Xeon).", "searches for saddles and their ends with a learned potential, and not DFT (128 atoms): 18 s on one shared H100.", "single points on a second search's paths with the learned potential PET-MAD and D3(BJ) (128 atoms): 93 s on 4 vCPUs (AMD EPYC).", "r²SCAN+rVV10 relaxation, with the learned potential PET-MAD choosing the steps, 7 runs (126 to 128 atoms): 41 to 145 s each on 16 vCPUs (AMD EPYC, Intel Xeon).", "r²SCAN+rVV10 single point, with a search for lower electronic states, 9 runs (126 to 128 atoms): 95 to 224 s each on 16 vCPUs (AMD EPYC, Intel Xeon).", "r²SCAN+rVV10 relaxation of a molecule in the DFT code, with the learned potential PET-MAD choosing the steps (2 atoms): 11 s on 8 vCPUs (AMD EPYC).", "r²SCAN+rVV10 single point of a molecule in the DFT code, with a search for lower electronic states (2 atoms): 15 s on 8 vCPUs (AMD EPYC).", "r²SCAN+rVV10 search for saddles and their ends in the DFT code, with the learned potential PET-MAD choosing the steps (128 atoms): 348 s on 16 vCPUs (AMD EPYC).", "search for the lowest product with the learned potential PET-MAD and D3(BJ) (128 atoms): 514 s on 16 vCPUs (AMD EPYC).", "rev-vdW-DF2 single point, with a search for lower electronic states, 2 runs (126 to 128 atoms): 53 to 142 s each on 16 vCPUs (AMD EPYC, Intel Xeon).", "RPBE single point, with a search for lower electronic states, 2 runs (126 to 128 atoms): 41 to 47 s each on 16 vCPUs (AMD EPYC).", "HSE06-D3(BJ) single point, with a search for lower electronic states (128 atoms): 1,015 s on 16 vCPUs (Intel Xeon).", "ωB97M-V single point, with a search for lower electronic states (128 atoms): 4,911 s on 16 vCPUs (Intel Xeon).", "rev-vdW-DF2 single point of a molecule in the DFT code, with a search for lower electronic states (2 atoms): 12 s on 8 vCPUs (AMD EPYC).", "RPBE single point of a molecule in the DFT code, with a search for lower electronic states (2 atoms): 6 s on 8 vCPUs (AMD EPYC).", "HSE06-D3(BJ) single point of a molecule in the DFT code, with a search for lower electronic states (2 atoms): 14 s on 8 vCPUs (AMD EPYC).", "ωB97M-V single point of a molecule in the DFT code, with a search for lower electronic states (2 atoms): 33 s on 8 vCPUs (AMD EPYC).", "HSE06-D3(BJ) single point, with a search for lower electronic states (126 atoms): 23 s on one H200.", "ωB97M-V single point, with a search for lower electronic states (126 atoms): 50 s on one H200.", "rev-vdW-DF2 single points on 2 structures in the DFT code, with a search for lower electronic states (128 atoms): 155 s on 16 vCPUs (AMD EPYC).", "RPBE single points on 2 structures in the DFT code, with a search for lower electronic states (128 atoms): 132 s on 16 vCPUs (AMD EPYC).", "HSE06-D3(BJ) single points on 2 structures in the DFT code, with a search for lower electronic states (128 atoms): 42 s on one H100.", "ωB97M-V single points on 2 structures in the DFT code, with a search for lower electronic states (128 atoms): 109 s on one H200.", "r²SCAN+rVV10 force constants by finite differences in the DFT code, 3 runs (126 to 128 atoms): 1,272 to 1,739 s each on 16 vCPUs (AMD EPYC 9755, Intel Xeon Platinum 8488C).", "r²SCAN+rVV10 force constants by finite differences in the DFT code (2 atoms): 27 s on 8 vCPUs (AMD EPYC)."]}